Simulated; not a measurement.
{"formula": "MgNi9In2", "space_group": "R-3m", "property": "orbital make-up of the electronic states", "method": {"name": "r²SCAN, with Löwdin's projections of the states", "program": "our DFT code", "known_error": "In our tests on 61 crystals, our DFT code and VASP agreed within 0.05 eV on a centre and 1 point on a share nine times in ten, but another choice of orbitals often changes a share by 10 to 60% of itself, and typically moves a centre by 0.1 eV, or by 0.3 for an early metal's d and 0.7 for a metal's p."}, "notes": ["Our DFT code projects the states on free atoms' orbitals, made orthogonal by Löwdin's method, and our own script averages over energy, so counts and shares are approximate.", "A shell's centre is the mean energy of the middle 80% of its filled states, over all its element's atoms, and its marks are the means around their 10% and 90% points. Its count includes its share of the bonds, so a formally empty shell has one too.", "Energies are from the Fermi level, and states are counted down to −12 eV, or −17 for In 5s and In 5p. A shell may have gaps between its marks, so its centre is a mean and needn't be a level. Weight in a distant band can pull a mark far out, and the centre too.", "Densities of states are of both spins, and are converged to about 5%, except beside narrow peaks and in dips. Those at the Fermi level are averaged over about 0.1 eV, so beside a steep edge they take in its tail.", "The rest of the states lies in shells that aren't named, such as most elements' outer s, or in no orbital, as between the atoms. Most metals' empty p shells aren't projected on, so their neighbours' counts and shares take in part of that weight.", "These states are calculated without spin–orbit coupling, which would split In 5p.", "The remaining notes are on the crystal's structure and ground state.", "r²SCAN can give a metal moments that are too large, or that the real one lacks, and can choose the wrong order."], "structure": {"cell": {"a": 4.779, "c": 23.586}, "sites": [["Mg", "3a", 0, 0, 0], ["Ni", "3b", 0, 0, 0.5], ["Ni", "6c", 0, 0, 0.3339], ["Ni", "18h", 0.1654, 0.8346, 0.2507], ["In", "6c", 0, 0, 0.1385]], "relaxed_in": "r²SCAN", "starting_structure": "a calculated one from the Alexandria database"}, "values": {"filled_shells": {"Ni 3d": {"electrons_per_atom": 8.9, "centre_eV": -1.98, "lower_mark_eV": -3.7, "upper_mark_eV": -0.6}, "In 5s": {"electrons_per_atom": 1.2, "centre_eV": -6.66, "lower_mark_eV": -9.5, "upper_mark_eV": -2.1}, "In 5p": {"electrons_per_atom": 2.4, "centre_eV": -4.34, "lower_mark_eV": -7.7, "upper_mark_eV": -1.6}}, "states_at_the_fermi_level_per_eV_per_atom": 0.74, "mean_states_per_eV_per_atom_in_ranges_from_the_fermi_level": {"−1.5 to 0 eV": 1.88, "−0.3 to 0 eV": 0.99, "0 to 0.3 eV": 0.77, "0 to 1.5 eV": 0.55}, "shares_at_the_fermi_level_percent": {"Ni 3d": 81, "In 5p": 4, "In 5s": 4, "the rest": 12}, "states_at_the_fermi_level_per_eV_per_atom_of_its_element": {"Ni 3d": 0.8, "In 5s": 0.16, "In 5p": 0.17}}, "ground_state": {"method": "r²SCAN", "program": "our DFT code", "energy_above_hull_meV_per_atom": 91, "magnetic_order": "ferromagnetic"}, "notes_on_the_results": {"notes": ["Within 1.5 eV of the Fermi level the density of states, per eV and atom and averaged over about 0.1 eV, is highest (2.39) at −0.95 eV. Within 1.5 eV of the Fermi level it is lowest (0.37) at the upper end of that range."]}, "run_times": {"this_property": ["Our DFT code, r²SCAN single point with density of states (12 atoms, 9×9×9 k-mesh, 16×16×16 k-mesh for the density of states, spin-polarised): 62 s on 16 vCPUs (AMD EPYC)."]}}